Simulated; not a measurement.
{"formula": "Ba2NiTe3O12", "space_group": "R-3m", "property": "magnetic ground state among collinear orders", "method": {"name": "r²SCAN+U (U = 2.4 eV on Ni)", "program": "dft", "known_error": "On oxides and halides with a U in our tests, it told rightly whether a magnet has a net moment or is an antiferromagnet in 158 of 184, missed measured ordered moments by 0.3 μB on average, and gave an order to 10 of 11 that really have none. Its competing phases and elements may have used one too. Put on one zero, their energies agreed within 0.13 meV per atom in nine of ten, but about one magnetic run in fifty ended in another state."}, "notes": ["The moments are spins alone, and a site's is that within a sphere whose radius is about 0.4 of its atom's shortest bond.", "The values with spin–orbit coupling rest on a further run, with no atom moved and the spins started along c. All the others leave it out.", "In our tests on oxides of divalent Mn or Ni, the gap in r²SCAN with a U was mostly too narrow, by up to 1.8 eV."], "caution": "Some of these results are doubtful; see the notes after them.", "values": {"magnetic_order": "antiferromagnetic", "kind_of_order_is_decided_in_this_method": false, "net_moment_μB_per_formula_unit": 0.0, "site_moments_μB": {"Ni": [1.71, -1.71]}, "with_spin_orbit": {"sizes_of_spin_moments_μB": {"Ni": 1.7}}, "without_it_on_the_same_k_points": {"sizes_of_spin_moments_μB": {"Ni": 1.71}}, "list_of_orders": [{"order": "the ground state's order (spins opposed in 1/3 of the Ni–Ni pairs at 7.05 Å)", "energy_meV_per_magnetic_atom": -0.4}, {"order": "parallel spins", "energy_meV_per_magnetic_atom": 0}, {"order": "spins opposed in 2/3 of the Ni–Ni pairs at 7.05 Å", "energy_meV_per_magnetic_atom": 0.1}, {"order": "spins opposed in all of the Ni–Ni pairs at 7.05 Å", "energy_meV_per_magnetic_atom": 0.4}]}, "structure": {"cell": {"a": 7.278, "c": 16.966}, "sites": [["Ba", "6c", 0, 0, 0.356], ["Ni", "3a", 0, 0, 0], ["Te", "9d", 0.5, 0, 0.5], ["O", "18h", 0.1315, 0.8685, 0.1904], ["O", "18h", 0.1406, 0.8594, 0.9409]], "relaxed_in": "r²SCAN+U (U = 2.4 eV on Ni)", "starting_structure": "a calculated one from the Alexandria database"}, "ground_state": {"method": "r²SCAN+U", "program": "dft", "energy_above_hull_meV_per_atom": 52}, "notes_on_the_results": {"notes": ["By their coarse meshes of k-points, the list's energies can be several meV off.", "The magnetic order is undecided, since the lowest states are too close to rank with confidence. One of them has a net moment of 2.0 μB per formula unit, and the values are for another. Spins are opposed in 1/3 of the Ni–Ni pairs at 7.05 Å and in 2/3 at 7.28 Å. The spins form alternating (101) layers, 5.9 Å apart. With its spins parallel, the net moment is 2.00 μB per formula unit, which counts the spin outside the spheres too. The spins lie 7.0 Å or more apart and hardly couple, so they would be paramagnetic at all but the lowest temperatures.", "This is the lowest state found from five collinear starts. The list's distances and energies, per Ni, are from rougher runs with fewer k-points, on the structure relaxed from parallel spins. With the full k-points, and relaxed only where that promised a gain, this state lies 0.4 meV per Ni below parallel spins. Relaxing this order promised next to no gain, so its structure is the one to which the parallel start relaxed. The gap depends on the order: in r²SCAN+U and on the same k-points, another state, with a net moment of 2.0 μB per formula unit, has a gap that is 0.10 eV narrower. In the rougher runs, an opposed order at +0.4 meV per Ni has a gap in r²SCAN+U that is 0.18 eV wider than parallel spins'. The list leaves out the state without moments, which lies at +2578."]}}